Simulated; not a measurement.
{"what": "The passage of one Li atom through monolayer 1H-MoSe₂ with O in place of one Se of the upper face.", "series": ["Metals through monolayer 1H-MoSe₂ with O in place of one Se of the upper face (the metal changes)", "Li through openings in monolayer 1H-MoSe₂ (the opening changes)", "Li through sheets with O in place of one chalcogen of the upper face (the sheet changes)"], "method": "Plane-wave PAW DFT in our DFT code, with a smooth cutoff about 540 eV, Gaussian smearing of 0.01 eV, a dipole correction and a search for lower electronic states at each minimum and top. Structures, and every value that names no other method, are from r²SCAN+rVV10 on Γ alone, at its own lattice constant. The values of HSE06+rVV10, rev-vdW-DF2, RPBE are single points at those structures, and not their own minima or saddles. HSE06's rVV10 has our DFT code's own fitted damping. RPBE has no dispersion. Each value under energies includes the change that r²SCAN+rVV10 gave on a Γ-centred 3×3 k-mesh. The periodic cell is neutral, with one guest, and the sheet free-standing, with no substrate, metal film or field. Energies are static, with no zero-point or thermal terms, and with collinear spin and no spin–orbit coupling.", "search": "The learned potential PET-MAD-S 1.6 proposed the structures: it dropped the atom on up to ten spots of each face (or of one, where they're alike) and put it at 16 random places in the sheet, all within 2.5 Å of the defect's middle, and relaxed 12 ways through, of which 2 had their minima relaxed in DFT. The minima and tops given here were then relaxed in r²SCAN+rVV10, with every atom free and the cell fixed, the tops by a climbing elastic band. The atom was also dropped into the widest channel in r²SCAN+rVV10 itself. The path is the lowest over all those hops, which may be joined through copies by symmetry. Hops that looked far lower than the highest weren't climbed. No path was tried on which the atom stays behind in place of one of the sheet's, so a lower route may exist. The landings and the path were chosen on the coarser k-mesh. In choosing the deepest minimum, one more within 0.15 eV of the lowest was also compared on the finer one.", "lab_check": "The barriers are unchecked, as we found no measured one for a metal's passage through a known opening. Against related measurements, mostly on supported sheets or bulk crystals, r²SCAN+rVV10 missed two of our marks. Taking a top under the free atom's energy plus 0.3 eV as passable, it gave 4 of 5 reported outcomes (3 of them inferred with DFT's help), but not the only one that was blocked, Au at bilayer silica. For K on graphene it gave a binding 46% (0.46 eV) stronger, and a height just over 7% lower, than those on graphite, against marks of 25% and 7%. It met our marks on 6 bond lengths in graphene's holes (1.2% off on average; 4 are EXAFS fits of N-doped carbon powders) and on adatoms' sites and magnetism (5 of 6 right, but not Co's site).", "known_errors": "The search can miss a lower path or minimum. A second one, with other random starts and twice the effort, moved 5 of 58 random cases' barriers by over 0.1 eV: one down by 0.4 eV (53%), and four up by 8 to 14%. Another learned potential led DFT to a barrier over 0.1 eV lower in 2 of 27 (by 4 to 5%), and to such a deeper minimum in 1 of 28 (by 7% of its binding). Cells about twice as large moved 10 barriers by 0.05 eV on average (1.5% of their mean, but 45% of the smallest), and their binding energies by up to 7%, though the cases that depend most on the k-mesh weren't among them. In 4 cases VASP, on the same structures, differed by up to 0.02 eV in the barrier (at most 8%) and up to 0.13 eV in the binding energy (29% of that one).", "definitions": "A minimum counts if the guest has pulled none of the sheet's atoms from its place and lies within 3.3 Å of the defect's axis, or else only where no other was found. A landing is the lowest such one that an atom dropped from that side relaxed into, which can lie within the sheet, or at which the proposed paths stopped at over 2.2 Å from the middle on that side, if the way from there has the same top. A barrier is the path's top over that landing, so it leaves out the energy to get away again afterwards. The binding energy is the free atom's and the empty sheet's, less that of the deepest minimum that counts, which needn't lie on the path. A height is over the sheet's middle plane, as that lies about the atom. The solid metal is bcc Li.", "empty_sheet": {"cell": "Mo27Se53O1", "unstrained_lattice_constant_A": 3.304, "faces_are_alike": false, "widest_straight_channel_radius_to_the_nuclei_A": 1.83, "cell_moment_muB": {"r²SCAN+rVV10": 0.0, "HSE06+rVV10": 0.0, "rev-vdW-DF2": 0.0, "RPBE": 0.0}, "highest_filled_and_lowest_empty_level_from_the_upper_vacuum_eV": {"r²SCAN+rVV10": [-5.63, -4.09], "HSE06+rVV10": [-5.86, -3.95]}, "about": "This is the lowest form that was found from starts near the plain cut. One whose atoms have hopped to other sites could be lower.", "largest_move_as_the_opening_relaxed_A": 0.25}, "free_atom_moment_muB": {"r²SCAN+rVV10": 1.0, "HSE06+rVV10": 1.0, "rev-vdW-DF2": 1.0, "RPBE": 1.0}, "energies": {"barrier_from_above_eV": {"r²SCAN+rVV10": 3.75, "HSE06+rVV10": 3.47, "rev-vdW-DF2": 3.88, "RPBE": 3.7}, "barrier_from_below_eV": {"r²SCAN+rVV10": 3.21, "HSE06+rVV10": 2.95, "rev-vdW-DF2": 3.34, "RPBE": 3.21}, "binding_energy_eV": {"r²SCAN+rVV10": 2.17, "HSE06+rVV10": 2.21, "rev-vdW-DF2": 1.97, "RPBE": 1.6}, "top_over_the_free_atom_eV": {"r²SCAN+rVV10": 1.58, "HSE06+rVV10": 1.26, "rev-vdW-DF2": 1.91, "RPBE": 2.1}, "deepest_minimum_over_the_solid_metal_eV": {"r²SCAN+rVV10": -0.55}, "top_over_the_solid_metal_eV": {"r²SCAN+rVV10": 3.2}, "deepest_minimum_over_an_adatom_on_the_perfect_sheet_eV": {"r²SCAN+rVV10": -0.58, "HSE06+rVV10": -0.58, "rev-vdW-DF2": -0.57, "RPBE": -0.52}, "top_over_an_adatom_on_the_perfect_sheet_eV": {"r²SCAN+rVV10": 3.18, "HSE06+rVV10": 2.89, "rev-vdW-DF2": 3.31, "RPBE": 3.18}}, "agreement": {"barrier_from_above": "The 4 functionals span 0.41 eV (11% of r²SCAN+rVV10's value), and agree on the sign.", "binding_energy": "The 4 functionals span 0.61 eV (28% of r²SCAN+rVV10's value), and agree on the sign.", "top_over_the_free_atom": "The 4 functionals span 0.84 eV (53% of r²SCAN+rVV10's value), and agree on the sign."}, "rates": {"about": "log₁₀ of the passages a second of an atom at the upper landing, by Arrhenius's law with an assumed, and not calculated, attempt frequency of 10¹³ per second. It leaves out getting away on the far side, and the atom's leaving by easier ways.", "at_100_C": {"r²SCAN+rVV10": -37.6, "HSE06+rVV10": -33.9, "rev-vdW-DF2": -39.4, "RPBE": -37.0, "spread_in_decades": 5.5}, "at_400_C": {"r²SCAN+rVV10": -15.1, "HSE06+rVV10": -13.0, "rev-vdW-DF2": -16.0, "RPBE": -14.7, "spread_in_decades": 3.1}}, "landing_from_above": {"height_A": 2.67, "nearest_neighbours_A": {"O": [1.83], "Se": [2.68], "Mo": [2.83]}, "guest_hirshfeld_moment_muB": 0.0, "guest_bader_charge_e": 0.92, "largest_move_of_a_sheet_atom_A": 0.04, "cell_moment_muB": {"r²SCAN+rVV10": 1.0, "HSE06+rVV10": 1.0, "rev-vdW-DF2": 1.0, "RPBE": 1.0}, "about_the_moments": "On the finer k-mesh r²SCAN+rVV10 gives the cell 0.78 μB, so these moments, and the splitting of any levels, come partly from the coarser one.", "highest_filled_and_lowest_empty_level_from_the_upper_vacuum_eV": {"r²SCAN+rVV10": [-3.89, -3.79], "HSE06+rVV10": [-4.03, -3.67]}}, "landing_from_below": {"height_A": -3.18, "nearest_neighbours_A": {"Se": [2.48, 2.48, 2.49]}, "guest_hirshfeld_moment_muB": 0.0, "guest_bader_charge_e": 0.9, "largest_move_of_a_sheet_atom_A": 0.08, "cell_moment_muB": {"r²SCAN+rVV10": 1.0, "HSE06+rVV10": 1.0, "rev-vdW-DF2": 1.0, "RPBE": 1.0}, "highest_filled_and_lowest_empty_level_from_the_upper_vacuum_eV": {"r²SCAN+rVV10": [-4.25, -4.11], "HSE06+rVV10": [-4.48, -3.98]}}, "top_of_the_path": {"height_A": -0.4, "nearest_neighbours_A": {"O": [2.2], "Mo": [2.21, 2.21, 2.3], "Se": [2.31, 2.31, 2.37]}, "guest_hirshfeld_moment_muB": 0.03, "guest_bader_charge_e": 0.8, "largest_move_of_a_sheet_atom_A": 0.36, "cell_moment_muB": {"r²SCAN+rVV10": 1.0, "HSE06+rVV10": 3.0, "rev-vdW-DF2": 1.0, "RPBE": 1.0}, "highest_filled_and_lowest_empty_level_from_the_upper_vacuum_eV": {"r²SCAN+rVV10": [-5.51, -4.55], "HSE06+rVV10": [-5.82, -4.4]}, "energy_of_bending_the_sheet_alone_eV": 2.52}, "path": {"about": "From above to below, in r²SCAN+rVV10, without the finer mesh. Energies count from the landing from above, and the images' include the smearing's entropy.", "steps": [{"minimum_eV": 0.0, "height_A": 2.67, "nearest_neighbours_A": {"O": [1.83], "Se": [2.68], "Mo": [2.83]}}, {"hop": "not climbed, as it looked far lower than the highest"}, {"minimum_eV": 0.01, "height_A": 2.65, "nearest_neighbours_A": {"O": [1.81]}}, {"hop": "climbed", "top_eV": 3.83, "images_height_A": [2.65, 2.08, 1.33, 0.39, -0.4, -1.05, -1.78, -2.52, -3.28], "images_eV": [0.01, 0.57, 2.11, 3.63, 3.83, 3.36, 2.18, 1.15, 0.7], "images_cell_moment_muB": [1.0, 1.0, 1.0, 1.0, 1.0, 1.0, 1.0, 1.0, 1.0]}, {"minimum_eV": 0.7, "height_A": -3.28, "nearest_neighbours_A": {"Se": [2.5, 2.52, 2.55]}}, {"hop": "not climbed, as it looked far lower than the highest"}, {"minimum_eV": 0.55, "height_A": -3.18, "nearest_neighbours_A": {"Se": [2.48, 2.48, 2.49]}}], "crosses_this_far_from_the_axis_A": 1.8, "higher_paths_tops_eV": [4.36]}, "structures": {"about": "Cartesian positions in Å, from r²SCAN+rVV10, of the guest and of 24 of the sheet's atoms about its way.", "cell": [[14.866, 8.583, 0.0], [-14.866, 8.583, 0.0], [0.0, 0.0, 17.0]], "empty": ["Mo 3.28 -1.89 -0.03", "Mo 1.55 0.89 -0.09", "Se 3.20 0.01 1.62", "Se 3.30 0.01 -1.68", "Mo -1.55 0.89 -0.10", "O 0.00 0.00 0.93", "Se 0.00 0.00 -1.90", "Mo -3.29 3.79 0.00", "Se -1.61 2.77 1.62", "Se -1.66 2.85 -1.68", "Mo 0.00 3.79 -0.03", "Se 1.61 2.77 1.62", "Se 1.66 2.85 -1.68", "Se 0.00 5.68 1.66", "Se 0.00 5.73 -1.65", "Mo 3.29 3.79 0.00", "Mo -3.28 -1.90 -0.03", "Se -1.59 -2.78 1.62", "Se -1.64 -2.86 -1.68", "Mo 0.00 -1.78 -0.10", "Se 1.59 -2.78 1.62", "Se 1.64 -2.86 -1.68", "Se -3.20 0.01 1.62", "Se -3.30 0.01 -1.68"], "landing_from_above": ["Li 0.75 0.44 2.57", "Mo 3.28 -1.91 -0.03", "Mo 1.56 0.90 -0.11", "Se 3.22 -0.01 1.62", "Se 3.31 0.01 -1.68", "Mo -1.57 0.91 -0.09", "O 0.00 0.00 0.96", "Se 0.00 0.00 -1.88", "Mo -3.30 3.79 0.01", "Se -1.62 2.78 1.63", "Se -1.67 2.85 -1.68", "Mo -0.02 3.80 -0.03", "Se 1.61 2.79 1.62", "Se 1.66 2.87 -1.68", "Se 0.00 5.69 1.66", "Se 0.00 5.73 -1.65", "Mo 3.31 3.80 0.01", "Mo -3.28 -1.90 -0.03", "Se -1.60 -2.79 1.62", "Se -1.64 -2.87 -1.68", "Mo 0.00 -1.81 -0.09", "Se 1.60 -2.79 1.63", "Se 1.64 -2.87 -1.68", "Se -3.22 0.01 1.62", "Se -3.30 0.01 -1.68"], "landing_from_below": ["Li 1.75 1.01 -3.29", "Mo 3.27 -1.92 -0.04", "Mo 1.52 0.88 -0.13", "Se 3.20 0.02 1.58", "Se 3.34 0.00 -1.68", "Mo -1.57 0.90 -0.11", "O -0.02 -0.01 0.87", "Se -0.06 -0.03 -1.94", "Mo -3.30 3.79 0.00", "Se -1.61 2.76 1.61", "Se -1.68 2.86 -1.70", "Mo -0.03 3.79 -0.04", "Se 1.62 2.76 1.58", "Se 1.67 2.90 -1.68", "Se 0.00 5.67 1.66", "Se -0.01 5.74 -1.65", "Mo 3.34 3.81 0.00", "Mo -3.28 -1.90 -0.03", "Se -1.59 -2.78 1.61", "Se -1.65 -2.89 -1.69", "Mo -0.01 -1.82 -0.11", "Se 1.58 -2.78 1.61", "Se 1.64 -2.89 -1.70", "Se -3.21 0.01 1.61", "Se -3.33 0.01 -1.69"], "top_of_the_path": ["Li 0.00 1.85 -0.53", "Mo 3.34 -1.91 -0.03", "Mo 1.85 0.70 -0.12", "Se 3.34 -0.06 1.69", "Se 3.47 -0.08 -1.79", "Mo -1.85 0.70 -0.12", "O 0.00 0.09 0.79", "Se 0.00 -0.04 -1.96", "Mo -3.34 3.81 0.00", "Se -1.60 2.74 1.50", "Se -1.72 2.87 -1.69", "Mo 0.00 4.09 -0.05", "Se 1.60 2.74 1.50", "Se 1.72 2.87 -1.69", "Se 0.00 5.80 1.74", "Se 0.00 5.88 -1.74", "Mo 3.34 3.81 0.00", "Mo -3.34 -1.91 -0.03", "Se -1.60 -2.75 1.62", "Se -1.65 -2.86 -1.68", "Mo 0.00 -1.77 -0.10", "Se 1.60 -2.75 1.62", "Se 1.65 -2.86 -1.68", "Se -3.34 -0.06 1.69", "Se -3.47 -0.08 -1.79"]}, "run_times": ["relaxation with r²SCAN+rVV10 in our DFT code (3 atoms): 7 s on 8 vCPUs (AMD EPYC).", "starting structures, relaxed by the learned potential PET-MAD-S 1.6 (81 atoms): 52 s on 4 vCPUs (AMD EPYC).", "r²SCAN+rVV10 relaxations in our DFT code, with searches for lower electronic states, 12 runs (81 to 82 atoms): 172 to 1,363 s each on 16 vCPUs (AMD EPYC, Intel Xeon 6975P-C).", "a search for resting places and paths, by the learned potential PET-MAD-S 1.6 (82 atoms): 826 s on 8 vCPUs (Intel Xeon).", "r²SCAN+rVV10 climbing elastic band in our DFT code, with a search for lower electronic states at its top, 2 runs (82 atoms): 2,474 to 6,764 s each on 16 vCPUs (AMD EPYC, Intel Xeon).", "single points in our DFT code, with searches for lower electronic states, by r²SCAN+rVV10, rev-vdW-DF2, RPBE, 6 runs (1 to 82 atoms): 74 to 5,610 s each on 16 vCPUs (AMD EPYC, Intel Xeon, Intel Xeon 6975P-C).", "HSE06+rVV10 single point in our DFT code, started from r²SCAN+rVV10's, with searches for lower electronic states, 3 runs (82 atoms): 64 to 162 s each on one H100.", "single points in our DFT code, with searches for lower electronic states, by r²SCAN+rVV10 (81 atoms): 557 s on 16 vCPUs (Intel Xeon 6975P-C).", "HSE06+rVV10 single point in our DFT code, started from r²SCAN+rVV10's, with searches for lower electronic states, 2 runs (1 to 81 atoms): 17 to 54 s each on one H200.", "r²SCAN+rVV10 relaxation of the solid metal in our DFT code (1 atoms): 17 s on 8 vCPUs (AMD EPYC)."]}